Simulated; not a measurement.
{"formula": "ZnAs2", "space_group": "P2_1/c", "property": "relaxed structure and ground state", "method": {"name": "HSEsol", "program": "dft", "in_general": "The crystal is relaxed with density functional theory in a plane-wave PAW code, using HSEsol, a hybrid of PBEsol with a quarter of exact exchange at short range, with spin. DFT starts from a learned potential's guess (PET-MAD or PET-OMat) where that lies near the starting structure, and from the starting structure too where the guess goes far. A few collinear magnetic orders are tried wherever a moment survives, and the relaxation keeps the starting symmetry unless such an order lowers it. All this is at 0 K, for perfectly ordered crystals, without zero-point energy, spin–orbit coupling, a Hubbard U or long-range dispersion forces. Here r²SCAN relaxes each crystal first and searches its magnetic orders. HSEsol then relaxes it again on a coarser k-mesh, and its energy is corrected to the usual mesh by the change that r²SCAN shows between the two. In HSE06, where we tested it, that leaves an error of about 2 meV per atom in an insulator, and up to 20 in a metal. Where both functionals give a crystal no moments and a gap of over 0.15 eV, and r²SCAN shows that the coarser mesh displaces its structure, that is corrected in the same way.", "caveats": ["HSEsol keeps HSE06's screening length, which HSE06's authors chose partly by its agreement with 13 solids' measured band gaps, and this crystal may have been among them."]}, "values": {"volume_Å3_per_atom": 22.85, "density_g_per_cm3": 5.21, "formation_energy_eV_per_atom": -0.221, "band_gap_eV": 0.88, "least_direct_gap_eV": 0.88, "magnetic_order": "none"}, "structure": {"cell": {"a": 9.208, "b": 7.658, "c": 7.966, "beta": 102.48}, "sites": [["Zn", "4e", 0.0825, 0.2492, 0.3944], ["Zn", "4e", 0.3892, 0.5992, 0.2235], ["As", "4e", 0.0673, 0.7431, 0.8929], ["As", "4e", 0.237, 0.5145, 0.4337], ["As", "4e", 0.2439, 0.5089, 0.9355], ["As", "4e", 0.384, 0.5771, 0.7188]], "relaxed_in": "HSEsol", "starting_structure": "a measured one from the Crystallography Open Database", "before_relaxation": {"space_group": "P2_1/c", "cell": {"a": 9.287, "b": 7.691, "c": 8.01, "beta": 102.28}, "sites": [["Zn", "4e", 0.0809, 0.2479, 0.3957], ["Zn", "4e", 0.3925, 0.5963, 0.2207], ["As", "4e", 0.0691, 0.7468, 0.8919], ["As", "4e", 0.2401, 0.513, 0.4345], ["As", "4e", 0.2414, 0.5082, 0.9368], ["As", "4e", 0.3803, 0.5776, 0.7226]]}}, "measured": ["Measured at an unlisted temperature: a = 9.287 Å, b = 7.691 Å, c = 8.010 Å and β = 102.28° (Fleet, Acta Crystallographica B 30, 122, 1974; COD 2106677). The relaxed volume is 1.9% smaller. In the measured cell, the relaxed fractional coordinates put every atom within 0.06 Å of its measured place."], "notes_on_the_results": {"notes": ["Relaxed ZnAs₂: space group P2_1/c, 24 atoms in the primitive cell, 22.85 Å³ per atom, 5.21 g/cm³", "Neighbours: Zn1 has 4 As at 2.40 to 2.46 Å [ZnAs₄ tetrahedron]. Zn2 has 4 As (1 at 2.45, 1 at 2.48 and 2 at 2.49 Å) [ZnAs₄ tetrahedron, angles 105 to 125°]. As1 has 2 As at 2.40 Å and 2 Zn at 2.40 and 2.41 Å. As2 has 2 As at 2.40 and 2.43 Å and 2 Zn at 2.46 and 2.49 Å. As3 has 2 As at 2.40 and 2.43 Å and 2 Zn at 2.45 and 2.49 Å. As4 has 2 As at 2.43 Å and 2 Zn at 2.45 and 2.48 Å. The shortest Zn–Zn distance is 3.98 Å.", "Formation energy: −0.221 eV per atom, from hcp Zn (space group P6_3/mmc) and black As (space group Cmce; HSEsol puts this form 19 meV per atom lower than grey As).", "Magnetism: no moments.", "r²SCAN had relaxed the crystal to 23.25 Å³ per atom.", "Band gap (HSEsol): 0.88 eV, direct, at Γ. On this structure r²SCAN's gap is 0.55 eV, and direct."]}, "run_times": {"this_calculation": ["The learned potential PET-MAD, first guess at the structure, which DFT may not use (24 atoms): 23 s on 4 vCPUs (AMD EPYC).", "r²SCAN single point, 4 runs (24 atoms): from 13 s (72 k-points) to 19 s (3×3×3 k-mesh, spin-polarised) on 16 vCPUs (AMD EPYC), summing to 66 s.", "r²SCAN single point (24 atoms, 18 k-points): 24 s on 4 vCPUs (Intel Xeon).", "r²SCAN relaxation (24 atoms, 36 k-points, 5 steps): 23 s on 16 vCPUs (AMD EPYC).", "HSEsol relaxation (24 atoms, 18 k-points, 5 steps): 23 min on 16 vCPUs (Intel Xeon).", "r²SCAN single point with band energies, 2 runs (24 atoms, 40 k-points): 11 s (bands at 5 k-points) and 48 s (bands at 99 k-points) on 16 vCPUs.", "HSEsol single point with band energies (24 atoms, 30 k-points, bands at 2 k-points): 4.2 min on 32 vCPUs (Intel Xeon).", "Together these used 9.0 vCPU-hours."]}}